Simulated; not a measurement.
{"formula": "Am2CrGa6", "space_group": "Fm-3m", "property": "relaxed structure and formation energy", "method": {"name": "r²SCAN", "program": "dft", "known_error": "On compounds of Pa to Cm in our tests, with or without rVV10, it missed over 50 measured formation enthalpies by 0.07 to 0.08 eV per atom and 147 volumes by 2.2% on average."}, "notes": ["DFT took every step of the relaxation. No distortion of lower symmetry was looked for, except any that an order of spins or orbitals brings, so the crystal may be unstable against one.", "The values with spin–orbit coupling rest on a further run, with no atom moved and the spins started along c. All the others leave it out. With Pa to Cm we haven't tested the coupling's effect on the formation energy against measurement, and it can differ much between functionals and between programs.", "The hull is built from a list of measured and predicted phases of these elements, in the same method. Most of those were relaxed by a learned potential and then loosely by DFT, which in a few left the potential's cell as it was.", "In our tests the cohesive energies of 22 transition metals missed by 0.4 eV per atom on average, and a compound carries its elements' errors in proportion.", "In our tests the cohesive energies of Th to Cm missed by up to 1 eV per atom.", "The density takes Am's mass number as 243.", "The states at the Fermi level are averaged over about 0.1 eV.", "Our list of phases has no other structure of this formula, so none was compared.", "Nearly all the compounds of Am from which the hull is built are copies of like elements' compounds, so a missing competing phase is likelier than usual.", "r²SCAN puts the magnetic metals Cr, Fe and Co too low in energy beside many of their compounds, so one that has been made can seem unstable, most of all where that element is among its competing phases. In our tests, the formation energies of CoSb, Co₂P, Zr₂Co, HfCo₂, FeGe, FeSi and Cr₃Si lay about 0.1 to 0.2 eV per atom above measured ones, but those of Pt's alloys with Cr or Fe (CrPt₃, FePt, FePt₃ and Fe₃Pt) lay about as far below.", "A partly filled 5f shell has several states in r²SCAN, and a calculation can end in one that is up to 0.1 eV per atom above the lowest, with another gap and another ranking of the magnetic orders. In our tests, r²SCAN's volumes for metals with moments on americium ran from 4 to 15% too large. In our tests against measurement, r²SCAN bound trivalent americium too weakly, by about 0.8 eV for each Am atom, and tetravalent by 0.4. So it can make americium divalent where it really isn't.", "The moments on americium are the spins alone, without the orbital moment. In trivalent americium, the usual kind, the orbital moment cancels the spin, so americium may really have no moment.", "Americium has no stable isotope, so this crystal is radioactive.", "DFT can miss strong correlation in the 5f bands of americium, so the real states at the Fermi level may be quite different.", "r²SCAN can give a metal moments that are too large, or that the real one lacks, and can choose the wrong order."], "values": {"formation_energy_eV_per_atom": -0.436, "energy_above_hull_meV_per_atom": 9, "cohesive_energy_eV_per_atom": 3.22, "band_gap_eV": 0.0, "states_at_fermi_level_per_eV_per_atom": 0.42, "unenhanced_sommerfeld_coefficient_mJ_per_K2_per_mol_of_atoms": 1.0, "density_g_per_cm3": 8.99, "volume_Å3_per_atom": 19.63, "magnetic_order": "ferrimagnetic", "kind_of_order_is_decided_in_this_method": true, "net_moment_μB_per_formula_unit": 10.22, "formation_energy_with_spin_orbit_eV_per_atom": -0.449, "band_gap_with_spin_orbit_eV": 0.0, "states_at_fermi_level_with_spin_orbit_per_eV_per_atom": 0.51, "dimensions_of_bonding": 3, "is_polar": false, "nearest_neighbours_Å": {"Cr–Ga": 2.57, "Am–Ga": 3.17}, "neighbours": {"Am": "12 Ga at 3.17 Å [distorted cuboctahedron]", "Cr": "6 Ga at 2.57 Å [octahedron]", "Ga": "1 Cr at 2.57 Å, 4 Ga at 2.66 Å and 4 Am at 3.17 Å"}, "shortest_distances_of_other_pairs_Å": {"Am–Cr": 3.86}, "lowest_mixture_of_other_formulas": [{"formula": "AmGa4", "space_group": "I4/mmm", "share_of_atoms": 0.486, "formation_energy_eV_per_atom": -0.448, "structure_is_by_analogy": true}, {"formula": "AmGa2", "space_group": "Imma", "share_of_atoms": 0.375, "formation_energy_eV_per_atom": -0.583, "structure_is_by_analogy": true}, {"formula": "Cr4Ga", "space_group": "I4/m", "share_of_atoms": 0.139, "formation_energy_eV_per_atom": -0.062, "structure_is_from": "Alexandria"}], "energy_above_that_mixture_meV_per_atom": 9}, "structure": {"cell": {"a": 8.907}, "sites": [["Am", "8c", 0.25, 0.25, 0.25], ["Cr", "4a", 0, 0, 0], ["Ga", "24e", 0.2887, 0, 0]], "relaxed_in": "r²SCAN", "before_relaxation": {"source": "a calculated one, made by putting other elements into a structure from the Materials Project or the Crystallography Open Database, with its cell estimated from like compounds, by learned potentials and a fit to DFT's volumes", "space_group": "Fm-3m", "cell": {"a": 8.904}, "sites": [["Am", "8c", 0.25, 0.25, 0.25], ["Cr", "4a", 0, 0, 0], ["Ga", "24e", 0.2802, 0, 0]]}}, "notes_on_the_results": {"notes": ["The formation energy is relative to distorted double hcp Am (antiferromagnetic in r²SCAN, unlike the real metal), antiferromagnetic bcc Cr and α-Ga.", "The relaxed crystal is itself among the listed phases, one built by analogy with a form of Sm₂MnGa₆."]}, "run_times": {"relaxation_and_ground_state": ["r²SCAN single point, 7 runs (spin-polarised): from 9 s (9 atoms, 4×4×4 k-mesh) to 97 s (18 atoms, 108 k-points, light settings) on 4 vCPUs (AMD EPYC), summing to 3.5 min.", "r²SCAN single point, 3 runs (18 atoms, 108 k-points, spin-polarised, light settings): 17 to 22 s each on 16 vCPUs (AMD EPYC), summing to 58 s.", "r²SCAN relaxation, 2 runs (9 atoms, 6×6×6 k-mesh, spin-polarised): 19 s (5 steps) and 36 s (6 steps) on 16 vCPUs (AMD EPYC).", "r²SCAN single point with band energies (9 atoms, 8×8×8 k-mesh, bands at 68 k-points, spin-polarised): 26 s on 16 vCPUs (Intel Xeon).", "r²SCAN single point with density of states (9 atoms, 5×5×5 k-mesh, 10×10×10 k-mesh for the density of states, spin-polarised): 22 s on 4 vCPUs (AMD EPYC).", "r²SCAN+SOC single point with density of states (9 atoms, 5×5×5 k-mesh, 10×10×10 k-mesh for the density of states): 2.6 min on 16 vCPUs (Intel Xeon).", "Together these used 94 vCPU-minutes."]}}